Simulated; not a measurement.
{"formula": "Al(OH)3", "space_group": "P2_12_12_1", "property": "electronic permittivity and Born charges", "method": {"name": "HSE06 perturbation theory, with the ions held, on the structure from r²SCAN", "program": "dft", "known_error": "In our tests of HSE06 on 19 crystals without moments, the electronic permittivity was typically 2% from the measured one, and at worst 35% too low, but no tested crystal was molecular or hydrogen-bonded."}, "notes": ["The indices and the reflectance, at normal incidence, hold well below the gap and above the vibrations, and the polarisability is by Clausius and Mossotti's relation. A single permittivity is a mean over directions, and the single index and the reflectance follow from the mean electronic permittivity. The principal indices are listed lowest first, and the birefringence is their spread.", "Tensors have x along a and y in the plane of a and b, and a Born tensor is that of the atom at its site's listed position, with a row for each direction of the field. An element's sites are numbered in the structure's order.", "The structure's stability wasn't tested in HSE06.", "The remaining notes are on the crystal's structure and ground state.", "The gap in r²SCAN is typically 20 to 30% too narrow, by our tests."], "values": {"electronic_permittivity": 2.66, "refractive_index": 1.63, "principal_refractive_indices": [1.619, 1.635, 1.641], "birefringence": 0.022, "reflectance_below_the_gap": 0.058, "electronic_polarisability_Å3_per_formula_unit": 3.99, "electronic_permittivity_tensor": [[2.62, 0, 0], [0, 2.67, 0], [0, 0, 2.69]], "born_charges_e": [{"site": "Al", "mean": 2.97, "tensor": [[3.03, 0.03, 0], [-0.02, 2.94, -0.05], [0.01, 0.01, 2.95]]}, {"site": "O1", "mean": -1.61, "tensor": [[-1.65, 0.14, -0.04], [0.16, -1.62, -0.04], [-0.03, -0.02, -1.56]]}, {"site": "O2", "mean": -1.63, "tensor": [[-1.65, 0.13, 0.03], [0.14, -1.69, 0.03], [0.04, 0.03, -1.54]]}, {"site": "O3", "mean": -1.54, "tensor": [[-1.29, 0.01, -0.01], [0.07, -1.46, -0.04], [-0.01, -0.04, -1.86]]}, {"site": "H1", "mean": 0.55, "tensor": [[0.46, -0.19, 0], [-0.2, 0.72, 0.02], [0, 0.01, 0.46]]}, {"site": "H2", "mean": 0.62, "tensor": [[0.39, -0.04, -0.01], [-0.03, 0.34, -0.01], [-0.01, -0.01, 1.13]]}, {"site": "H3", "mean": 0.63, "tensor": [[0.72, 0.32, -0.18], [0.32, 0.76, -0.19], [-0.17, -0.19, 0.42]]}]}, "measured": ["Measured on Al(OH)3 (phase not stated): refractive index 1.58 (at 589.3 nm, 293 K).", "Measured on Al(OH)3 (gibbsite, P21/c): refractive index 1.57 (at 589 nm, single value).", "Measured on Al(OH)3 (P21/c): refractive index 1.58 (powder, mean index).", "Measured on Al(OH)3 (hydrargillite (gibbsite), P21/c): size of the birefringence 0.023.", "Measured on Al(OH)3 (gibbsite, P21/c): size of the birefringence 0.021 (at 589 nm)."], "structure": {"cell": {"a": 5.055, "b": 5.12, "c": 7.238}, "sites": [["Al", "4a", 0.2477, -0.0002, 0.4995], ["O", "4a", 0.07, 0.3163, 0.4373], ["O", "4a", 0.0826, 0.3194, 0.0569], ["O", "4a", 0.1352, 0.0357, 0.75], ["H", "4a", 0.0362, 0.1987, 0.7531], ["H", "4a", 0.0779, 0.3294, 0.3017], ["H", "4a", 0.2112, 0.4556, 0.0222]], "relaxed_in": "r²SCAN", "starting_structure": "a calculated one from the Materials Project"}, "ground_state": {"method": "r²SCAN", "program": "dft", "energy_above_hull_meV_per_atom": 0, "magnetic_order": "none"}, "run_times": {"this_property": ["HSE06 single point (28 atoms, 18 k-points): 12 s on 16 vCPUs (AMD EPYC).", "HSE06 DFPT permittivity and Born charges with their ground state (28 atoms, 18 k-points, further k-points of its own for the field's response): 38 s on 16 vCPUs (AMD EPYC).", "Together these used 13 vCPU-minutes."]}}